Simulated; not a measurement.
{"material": "amorphous Si₈₅Y₁₅ oxide", "nominal_atomic_percent": {"O": 65.81, "Si": 29.06, "Y": 5.13}, "how_its_cells_were_made": "The learned potential PET-MAD-S 1.6 cooled 6 melts of about 100 atoms (starting temperature 4100 to 4500 K) at 91 to 99 K/ps, with its pressure corrected to DFT's, to 45% of their starting temperature, and then to 300 K in a few ps. VASP, in r²SCAN+rVV10 without spin, then relaxed each glass's atoms and volume at 0 K. Springs kept the hot anions from pairing. So fast a quench leaves more disorder than a real glass has, and the composition may really crystallise or unmix.", "cell": "Number 6 of 6. One cell's values scatter about the glass's.", "atoms_in_the_cell": {"O": 64, "Si": 29, "Y": 4}, "structure": {"method": "A learned potential's quench, last relaxed in r²SCAN+rVV10 by our DFT code.", "cubic_cell_side_angstrom": 10.996, "positions_angstrom": {"O": [[9.61, 3.97, 5.52], [0.57, 2.26, 0.38], [10.92, 4.66, 7.74], [10.87, 9.67, 7.34], [1.0, 6.66, 1.48], [7.53, 4.08, 2.3], [4.26, 7.45, 4.56], [2.77, 6.54, 6.49], [3.92, 0.87, 2.84], [1.06, 10.87, 4.95], [0.26, 8.32, 5.02], [2.94, 3.94, 6.97], [7.07, 7.54, 9.9], [8.55, 7.09, 4.04], [6.56, 0.89, 3.44], [5.01, 5.31, 0.1], [1.5, 0.3, 1.76], [6.28, 3.05, 10.73], [8.88, 3.18, 0.35], [5.26, 3.13, 3.12], [5.75, 9.83, 10.22], [3.51, 4.94, 4.56], [7.08, 9.4, 8.11], [0.48, 2.28, 6.4], [9.19, 7.81, 6.51], [5.32, 10.51, 6.49], [10.0, 4.97, 2.18], [2.69, 9.14, 5.69], [9.2, 6.26, 8.93], [7.14, 3.6, 4.89], [2.14, 2.75, 9.26], [6.81, 5.12, 9.22], [4.55, 3.77, 8.97], [0.3, 8.9, 10.06], [1.06, 4.76, 5.42], [0.45, 5.58, 10.08], [5.9, 5.62, 3.67], [6.82, 8.37, 5.68], [9.38, 10.12, 5.12], [8.26, 5.73, 0.37], [8.37, 10.22, 2.27], [2.8, 6.74, 10.82], [4.74, 8.16, 7.15], [8.09, 1.68, 9.34], [6.24, 1.75, 7.53], [0.57, 7.26, 8.06], [10.18, 8.6, 1.55], [8.37, 9.61, 10.63], [3.76, 6.17, 2.25], [4.73, 1.65, 5.22], [10.41, 1.63, 2.83], [3.51, 10.21, 0.72], [5.83, 10.08, 1.84], [7.3, 1.07, 0.86], [1.85, 8.9, 3.07], [3.69, 1.51, 7.55], [2.18, 4.31, 0.49], [4.87, 7.93, 0.76], [3.18, 1.88, 0.51], [7.63, 5.83, 6.17], [2.12, 9.68, 8.36], [10.24, 0.07, 0.63], [8.76, 1.24, 6.72], [7.96, 3.6, 7.48]], "Si": [[1.5, 5.77, 0.26], [10.1, 9.03, 6.0], [0.75, 8.83, 8.55], [7.13, 9.12, 9.71], [5.66, 4.32, 10.0], [1.49, 9.34, 4.54], [5.11, 1.62, 3.65], [3.63, 7.83, 6.01], [4.15, 6.5, 0.72], [5.0, 9.5, 0.61], [5.09, 1.09, 6.68], [9.28, 9.8, 0.98], [8.76, 4.5, 1.33], [7.89, 6.15, 9.86], [0.08, 1.16, 1.48], [0.04, 3.85, 6.34], [7.85, 1.99, 7.76], [7.68, 2.24, 10.81], [3.36, 3.03, 8.22], [8.01, 7.27, 5.51], [8.08, 4.29, 6.03], [6.05, 9.11, 6.88], [4.36, 6.06, 3.74], [1.99, 2.83, 10.9], [2.58, 5.06, 5.87], [6.5, 4.13, 3.49], [10.77, 5.98, 8.67], [3.07, 0.62, 1.5], [7.04, 0.1, 2.11]], "Y": [[1.7, 0.25, 7.0], [1.35, 8.83, 0.93], [10.39, 6.9, 3.02], [9.99, 1.13, 4.92]]}}, "density": {"method": "The volume that VASP's r²SCAN+rVV10 gave after the learned potential's quench.", "known_error": "It was 4% from the measured density (root mean square) in 45 oxide glasses and dense films.", "g_per_cm3": 2.74}, "thermal_conductivity": {"method": "Calculated by the harmonic theory of Allen and Feldman, in r²SCAN+rVV10 without spin, by our plane-wave PAW DFT code. That relaxed the cell's atoms again at its volume, to 0.003 eV/Å, and found its force constants by perturbation theory, at 500 eV and Γ. They were interpolated to 4×4×4 wavevectors, with the long-ranged forces of the Born charges. A mode's diffusivity sums its couplings to the others by the heat flux, and we gave that sum's delta function a Gaussian's standard deviation of 1.5 meV, which is four spacings of the lower half of the modes. The modes have Bose–Einstein statistics, and the structure is frozen at every temperature. Anharmonicity, the long free paths of sound waves, any electrons' heat and a film's interfaces are left out.", "known_error": "It usually reads low, and it failed its check on films. For about 55 bulk oxide glasses at room temperature, it gave a median 0.8 of the measured value, and 0.65 to 1.1 for eight in ten. About a quarter of those were measured as diffusivities, which we multiplied by our own heat capacities. For 19 oxide and nitride films the median was 0.8 too, but that range was 0.5 to 1.6, and it predicted the changes between one laboratory's films no better than assuming none. In–Zn and In–Ga–Zn oxides read 0.45 to 0.75, and no oxide of Hf or Zr could be checked. Other temperatures are nearly unchecked, and the cold values can be much lower still, as Si₃N₄'s was at 100 K.", "at_300_k_w_per_m_k": 0.955, "along_x_y_and_z_at_300_k_w_per_m_k": [0.941, 0.96, 0.963], "by_temperature_w_per_m_k": {"100 K": 0.494, "150 K": 0.673, "200 K": 0.796, "250 K": 0.886, "300 K": 0.955, "400 K": 1.05, "500 K": 1.11, "600 K": 1.15}}, "dielectric_response": {"method": "Perturbation theory in r²SCAN+rVV10 by our DFT code, on a shifted 2×2×2 mesh, with the ions' part from the harmonic modes at Γ. One soft mode can dominate that part in a cell.", "known_error": "These weren't themselves checked against measurements. In 356 oxide cells both constants were a median 2% above those of a method in VASP, whose static constant erred by about 25% against measured oxides. That one was 1.6 to 1.8 times too high for five of nine films with much La or Zr, and only 0.4 to 0.6 of the four highest measured constants, those of Nb₂O₅, SrTa₂O₆, LaLuO₃ and a bismuth borate.", "electronic_dielectric_constant": 2.44, "static_dielectric_constant": 5.8, "mean_born_charges_e": {"O": -1.71, "Si": 3.28, "Y": 3.53}}, "run_times": ["r²SCAN+rVV10 relaxation, perturbation theory with a field and Allen–Feldman sums in our DFT code (97 atoms): 385 s on 16 vCPUs (AMD EPYC)."]}